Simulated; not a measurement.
{"formula": "TiS3", "space_group": "P2_1/m", "property": "the band gap as a Kohn–Sham gap plus an explicit derivative discontinuity", "method": {"name": "the GLLB-SC potential, starting from the crystal as relaxed in r²SCAN+rVV10", "program": "GPAW 26.7.0", "run_in": "GLLB-SC", "in_general": "Kuisma and colleagues' potential (2010) models exact exchange, and jumps when an electron is added. It runs self-consistently on the ground state's structure, in any antiferromagnetic order, without spin–orbit coupling. Against measured gaps (Tran and Blaha's list, 2017), at measured cells, ours err by 0.35 eV without bias for 29 common s–p semiconductors. They average 0.8 eV too high for 19 wide-gap insulators, and 0.9 too low for four copper(I) compounds. GPAW gives the levels and the discontinuity, and our own scripts find the band edges. Any check in JDFTx uses pseudopotentials from an atomic solver of our own, since it can't read GPAW's files."}, "values": {"band_gap_in_GLLB-SC_in_eV": 0.76, "excess_of_the_least_direct_gap_over_the_band_gap_in_GLLB-SC_in_eV": 0.02}, "structure": {"cell": {"a": 4.996, "b": 3.402, "c": 8.818, "beta": 97.44}, "sites": [["Ti", "2e", 0.2155, 0.25, 0.3476], ["S", "2e", 0.0293, 0.25, 0.822], ["S", "2e", 0.6227, 0.25, 0.8254], ["S", "2e", 0.7381, 0.25, 0.4498]], "relaxed_in": "r²SCAN+rVV10", "starting_structure": "a measured one from the Crystallography Open Database"}, "notes_on_the_results": {"notes": ["Band gap in GLLB-SC, by GPAW, on the structure that r²SCAN+rVV10 gave: 0.76 eV, indirect, from Γ to the zone-boundary point k = (0, 0, 0.5). The least direct gap is 0.78 eV, at the zone-boundary point k = (0, 0, 0.5). Here k is in the reciprocal axes of the conventional cell.", "The Kohn–Sham levels lie 0.56 eV apart, and the derivative discontinuity raises the empty ones by 0.20 eV.", "Band gap in r²SCAN+rVV10 itself, by our DFT code in the ground state: 0.48 eV, indirect, from Γ to the zone-boundary point k = (0, 0, 0.5)."]}, "run_times": {"this_calculation": ["GPAW, GLLB-SC ground state and band-edge search (8 atoms, 126 k-points): 2.1 min on 16 vCPUs (AMD EPYC)."]}}